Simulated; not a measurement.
{"formula": "Sc8OSe4S3", "space_group": "R-3m", "property": "electric field gradients and quadrupole couplings", "method": {"name": "r²SCAN", "program": "dft", "known_error": "In our tests on 74 crystals, 83 quadrupole couplings of various elements lay typically 10% from the measured ones, and within 25% four times in five, though small ones can be far off."}, "notes": ["The gradients are for atoms at rest. Vzz is the tensor's principal value of largest size. A coupling is the size of eQVzz/h, for the isotope's tabulated quadrupole moment Q (Stone, IAEA, INDC(NDS)-0833, 2021). A site's number counts its element's sites in the structure's order."], "caution": "Some of these results are doubtful; see the notes after them.", "values": {"sites": {"Sc1": {"Vzz_1e21_V_per_m2": 0.41, "asymmetry": 0.0, "Vzz_axis": "along c", "isotope": "45Sc", "quadrupole_coupling_size_MHz": 2.16, "highest_NQR_line_MHz": 0.462}, "Sc2": {"Vzz_1e21_V_per_m2": 1.52, "asymmetry": 0.21, "Vzz_axis": "towards a neighbouring O", "isotope": "45Sc", "quadrupole_coupling_size_MHz": 8.11, "highest_NQR_line_MHz": 1.73}, "O": {"Vzz_1e21_V_per_m2": 0.0}, "Se1": {"Vzz_1e21_V_per_m2": 2.89, "asymmetry": 0.0}, "Se2": {"Vzz_1e21_V_per_m2": 5.71, "asymmetry": 0.57}, "S": {"Vzz_1e21_V_per_m2": 1.67, "asymmetry": 0.72, "isotope": "33S", "quadrupole_coupling_size_MHz": 2.8, "highest_NQR_line_MHz": 1.52}}}, "structure": {"cell": {"a": 7.388, "c": 18.443}, "sites": [["Sc", "6c", 0, 0, 0.2607], ["Sc", "18h", 0.1572, 0.8428, 0.069], ["O", "3a", 0, 0, 0], ["Se", "3b", 0, 0, 0.5], ["Se", "9d", 0.5, 0, 0.5], ["S", "9e", 0.5, 0, 0]], "relaxed_in": "r²SCAN", "starting_structure": "a calculated one from the Alexandria database"}, "ground_state": {"method": "r²SCAN", "program": "dft", "energy_above_hull_meV_per_atom": 121, "magnetic_order": "none"}, "notes_on_the_results": {"notes": ["At O, Vzz is under 0.005 in size, and is counted as zero.", "At Se1, Se2 and S, a coarser mesh of k-points may change the gradient by up to a quarter, or by 0.04 × 10²¹ V/m² where it is small."]}, "run_times": {"this_property": ["r²SCAN single point with electric field gradients, 2 runs (16 atoms): 16 s (7×7×7 k-mesh) and 20 s (9×9×9 k-mesh) on 16 vCPUs (Intel Xeon)."]}}